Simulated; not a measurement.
{"formula": "Cr2Ni6Ru", "space_group": "C2/m", "property": "plasma frequency and Fermi velocity", "method": {"name": "r²SCAN", "program": "The DFT code and BoltzTraP2 26.3.1", "known_error": "In our tests on 28 metals, its plasma frequencies missed the measured ones by 13% in the median and were mostly too high, most of all in the magnets Fe and FeSn, at 1.7 and 2.6 times the measured."}, "notes": ["BoltzTraP2 interpolated the bands from 14054 irreducible k-points. The sums over the Fermi surface are at 300 K, without spin–orbit coupling. The plasma frequency is Drude's, unscreened. All electrons are taken to have one mean free path λ, which isn't calculated. Correlations that make electrons heavier are left out.", "These are the figures of the magnetic order that is given, and can change much with that order.", "The remaining notes are on the crystal's structure and ground state.", "r²SCAN puts the magnetic metals Cr, Fe and Co too low in energy beside many of their compounds, so one that has been made can seem unstable, most of all where that element is among its competing phases.", "r²SCAN can give a metal moments that are too large, or that the real one lacks, and can choose the wrong order."], "caution": "The crystal's structure or ground state is in some doubt; see the notes after the results.", "structure": {"cell": {"a": 10.78, "b": 3.553, "c": 5.639, "beta": 108.65}, "sites": [["Cr", "4i", 0.4436, 0, 0.6699], ["Ni", "4i", 0.1146, 0, 0.6682], ["Ni", "4i", 0.2252, 0, 0.3334], ["Ni", "4i", 0.3286, 0, 0.9989], ["Ru", "2a", 0, 0, 0]], "relaxed_in": "r²SCAN", "starting_structure": "a calculated one from the Alexandria database"}, "values": {"plasma_frequency_eV": 2.2, "rms_fermi_velocity_1e5_m_per_s": 1.42, "resistivity_times_mean_free_path_1e-16_ohm_m2": 16.1, "lowest_plasma_frequency_eV": 1.94, "highest_plasma_frequency_eV": 2.51, "resistivity_times_mean_free_path_along_best_axis_1e-16_ohm_m2": 12.8, "resistivity_times_mean_free_path_along_worst_axis_1e-16_ohm_m2": 19.4}, "ground_state": {"method": "r²SCAN", "program": "dft", "energy_above_hull_meV_per_atom": 53, "magnetic_order": "antiferromagnetic"}, "notes_on_the_results": {"notes": ["The plasma frequency is 2.51 eV along b, 2.11 at 9° from a and 1.94 at 9° from the normal to the ab plane, with a root mean square of 2.20. On their own k-mesh, these sums have 1.05 states per eV and atom at the Fermi level.", "The resistivity times λ is 12.8 × 10⁻¹⁶ Ω m² along b, 17.5 at 8° from a and 19.4 at 8° from the normal to the ab plane, with a harmonic mean of 16.1.", "The remaining notes are on the crystal's structure and ground state.", "The ground state leaves out spin–orbit coupling, which is strong on Ru, and can change or remove the moments, and with them the order and any gap."]}, "run_times": {"this_property": ["r²SCAN single point with band energies, 103 runs (18 atoms, 540 k-points, spin-polarised): from 46 s to 2.4 min (both of those: bands at 265 k-points) on 16 vCPUs, summing to 2.4 h.", "BoltzTraP2, band interpolation and Boltzmann transport, 4 runs (18 atoms): from 7 s (32 bands, 125 irreducible k-points) to 28 s (34 bands, 2,236 irreducible k-points) on 4 vCPUs (Intel Xeon), summing to 51 s.", "BoltzTraP2, band interpolation and Boltzmann transport, 2 runs (18 atoms, 34 bands): 2.3 min (6,697 irreducible k-points) and 11 min (14,054 irreducible k-points) on 32 vCPUs (AMD EPYC).", "Together these used 45 vCPU-hours."]}}